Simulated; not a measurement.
{"formula": "EuTiO3", "space_group": "Pm-3m", "property": "a calculation that gave no result", "of": "the paramagnet's gap, local moment and mass enhancement, from its frontier d bands alone", "method": {"name": "DMFT on the frontier bands, starting from the crystal as relaxed in r²SCAN", "program": "Quantum ESPRESSO 7.5", "settings": {"bands": "r2scan", "kelvin": 600}, "in_general": "Dynamical mean-field theory, by quantum Monte Carlo without magnetic order, on only the r²SCAN d bands at the Fermi level, which must stand apart. U and J come from the constrained RPA, raised by 15% (PBEsol's by 30%) where only some d orbitals count. Only density–density terms are kept. Correlations between atoms, spin–orbit coupling and other bands, which may narrow a gap, are left out. Quantum ESPRESSO gives the bands, our DFT code U and J, w2dynamics the impurity's solution, and TRIQS the lattice sums. Our own scripts choose the bands, run the loop, fit the self-energy, and derive gaps, masses and γ."}, "notes": ["Its times may leave out other runs that it had begun."], "structure": {"cell": {"a": 3.899}, "sites": [["Eu", "1a", 0, 0, 0], ["Ti", "1b", 0.5, 0.5, 0.5], ["O", "3c", 0, 0.5, 0.5]], "relaxed_in": "r²SCAN", "starting_structure": "a measured one from the Crystallography Open Database"}, "notes_on_the_results": {"notes": ["In r²SCAN without spin, each d shell that this method considers has few states near the Fermi level on one side of it, so none counts as open. Eu is taken as divalent, as its moment in the ground state suggests, and Sr's pseudopotential, which has no 4f levels, stands in for it."]}, "run_times": {"this_calculation": ["Quantum ESPRESSO, r²SCAN ground state and orbital-projected bands (5 atoms): 37 s on 16 vCPUs (AMD EPYC)."]}}